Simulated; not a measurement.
{"material": "amorphous Ge₂₆Te₄₀Se₃₄", "nominal_atomic_percent": {"Ge": 26.0, "Se": 34.0, "Te": 40.0}, "how_its_cells_were_made": "A learned potential (a NEP) cooled 6 melts of about 100 atoms (starting temperature 1200 K) at 0.7 K/ps, under 0.3 GPa, and another, PET-MAD, annealed them. VASP, in r²SCAN+rVV10 without spin, then relaxed each glass's atoms and volume at 0 K. The melts were cooled under a load, which was chosen to bring six trial glasses near their measured densities. So fast a quench leaves more disorder than a real glass has, and the composition may really crystallise or unmix.", "cell": "Number 1 of 6. One cell's values scatter about the glass's.", "atoms_in_the_cell": {"Ge": 26, "Se": 34, "Te": 40}, "structure": {"method": "A learned potential's quench, last relaxed in r²SCAN+rVV10 by our DFT code.", "cubic_cell_side_angstrom": 14.906, "positions_angstrom": {"Ge": [[5.52, 0.55, 3.92], [12.94, 6.86, 1.2], [11.54, 0.04, 6.12], [4.1, 9.28, 5.87], [2.06, 12.55, 9.64], [4.06, 6.89, 2.91], [1.46, 6.24, 0.54], [13.76, 0.62, 3.46], [3.38, 4.31, 8.62], [3.42, 11.34, 13.42], [14.84, 4.75, 12.65], [0.46, 14.81, 0.23], [8.99, 2.91, 11.2], [10.37, 9.07, 14.89], [8.48, 14.79, 1.64], [9.15, 12.15, 0.26], [1.07, 6.99, 8.91], [0.77, 0.56, 11.57], [3.95, 13.9, 1.08], [4.09, 8.79, 0.03], [10.87, 7.46, 7.52], [13.85, 13.87, 12.04], [12.56, 2.41, 11.73], [7.54, 3.54, 14.53], [4.29, 11.92, 4.16], [5.45, 4.51, 11.46]], "Se": [[3.82, 13.68, 13.62], [2.25, 10.27, 0.3], [12.04, 0.33, 12.77], [0.68, 4.05, 1.1], [1.79, 7.53, 2.49], [4.97, 1.1, 1.65], [7.31, 13.62, 14.83], [9.62, 9.41, 12.61], [11.03, 3.0, 9.99], [14.68, 2.51, 10.59], [2.44, 10.46, 4.6], [14.45, 7.1, 14.23], [4.72, 4.8, 1.92], [13.56, 1.12, 1.15], [1.47, 1.47, 13.66], [3.91, 14.1, 5.06], [5.43, 10.05, 13.43], [5.41, 8.59, 1.98], [10.66, 6.75, 0.39], [5.17, 12.11, 1.99], [2.68, 14.79, 10.28], [8.84, 4.65, 12.85], [5.97, 10.66, 5.26], [10.48, 13.47, 1.69], [12.62, 4.02, 13.42], [8.59, 10.04, 1.23], [14.71, 12.84, 14.01], [11.55, 1.29, 4.06], [3.69, 12.05, 7.99], [3.27, 3.51, 10.87], [1.27, 4.79, 7.74], [8.67, 0.73, 12.07], [7.72, 14.53, 3.89], [1.78, 14.0, 2.03]], "Te": [[13.05, 1.25, 7.83], [4.46, 6.74, 5.46], [0.68, 0.89, 6.86], [12.1, 7.76, 11.34], [8.72, 8.28, 6.17], [12.6, 9.4, 7.57], [14.27, 13.04, 4.02], [12.5, 10.51, 0.29], [9.3, 0.0, 7.5], [9.02, 12.25, 6.9], [3.3, 6.64, 13.66], [7.04, 3.0, 9.41], [9.95, 6.77, 9.89], [14.6, 7.71, 6.66], [9.49, 7.32, 3.74], [6.36, 11.91, 10.8], [0.64, 2.26, 4.5], [11.93, 12.46, 5.49], [9.83, 3.99, 6.31], [12.24, 5.56, 6.34], [6.21, 0.55, 11.37], [8.64, 4.71, 3.77], [10.27, 11.87, 12.8], [14.75, 12.52, 8.3], [3.65, 9.51, 8.43], [7.02, 5.64, 1.14], [7.07, 9.79, 9.25], [4.88, 6.41, 8.9], [1.87, 10.72, 11.45], [13.12, 11.94, 10.44], [9.39, 2.15, 0.83], [7.59, 5.3, 7.81], [6.26, 14.02, 9.0], [13.83, 5.87, 10.28], [9.75, 10.7, 9.09], [5.29, 2.74, 13.62], [5.75, 2.79, 5.3], [13.16, 9.06, 2.55], [13.76, 4.86, 2.7], [4.26, 2.05, 7.52]]}}, "density": {"method": "The volume that VASP's r²SCAN+rVV10 gave after the learned potential's quench.", "known_error": "It was about 4% under the measured density in 32 chalcogenide glasses and films.", "g_per_cm3": 4.85}, "thermal_conductivity": {"method": "Calculated by the harmonic theory of Allen and Feldman, in r²SCAN+rVV10 without spin, by our plane-wave PAW DFT code. That relaxed the cell's atoms again at its volume, to 0.003 eV/Å, and found its force constants by perturbation theory, at 300 eV and Γ. They were interpolated to 4×4×4 wavevectors, with the long-ranged forces of the Born charges. A mode's diffusivity sums its couplings to the others by the heat flux, and we gave that sum's delta function a Gaussian's standard deviation of 0.32 meV, which is four spacings of the lower half of the modes. The modes have Bose–Einstein statistics, and the structure is frozen at every temperature. Anharmonicity, the long free paths of sound waves, any electrons' heat and a film's interfaces are left out.", "known_error": "It usually reads low, and it failed its check on changes. For about 35 chalcogenide glasses and films at room temperature, it gave a median of about 0.75 of the measured value, and 0.6 to 1.15 for eight in ten. Most bulk selenides read about 0.7, as did Ge₂Sb₂Te₅, the best-measured film, while one laboratory's films and two Te-rich glasses mostly read high. It followed the changes among bulk Ge–Ga–Se glasses, but among like tellurides it did worse than assuming none. Other temperatures are unchecked, and many such glasses soften or crystallise below 600 K.", "at_300_k_w_per_m_k": 0.118, "along_x_y_and_z_at_300_k_w_per_m_k": [0.111, 0.115, 0.127], "by_temperature_w_per_m_k": {"100 K": 0.109, "150 K": 0.114, "200 K": 0.116, "250 K": 0.117, "300 K": 0.118, "400 K": 0.118, "500 K": 0.119, "600 K": 0.119}}, "dielectric_response": {"method": "Perturbation theory in r²SCAN+rVV10 by our DFT code, on one shifted k-point, with the ions' part from the harmonic modes at Γ. One soft mode can dominate that part in a cell.", "known_error": "These weren't checked against measurements, and defect levels in a quenched cell's gap can inflate them. In 99 chalcogenide cells the electronic constant was a median 6% above that of a method in VASP, and the static one 9%. In this cell, the program warned that the k-points may be too few for this response.", "electronic_dielectric_constant": 9.91, "static_dielectric_constant": 15.7, "mean_born_charges_e": {"Ge": 2.34, "Se": -1.45, "Te": -0.29}}, "run_times": ["r²SCAN+rVV10 relaxation, perturbation theory with a field and Allen–Feldman sums in our DFT code (100 atoms): 2,968 s on 16 vCPUs (AMD EPYC)."]}